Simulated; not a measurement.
{"formula": "Y2N", "space_group": "P-3m1", "property": "magnetic moments under pressure", "method": {"name": "r²SCAN+rVV10, from cells of slightly less and more volume with the shape and atoms relaxed, at 0 K", "program": "dft", "known_error": "In our tests of r²SCAN on three strongly magnetic metals, the net moment's fall with pressure was within 12% of the measured one in two of them, but three times too small in YFe₂, and in 29 crystals whose d ln m/d ln V was 1 or more, another meta-GGA found no magnetic order in half, and typically differed by a factor of two in the rest."}, "notes": ["Its molecules, chains or layers are only weakly bound to one another, so the modulus, and any slope per GPa, is rough."], "caution": "The crystal's structure or ground state is in some doubt; see the notes after the results.", "values": {"log_moment_slope_with_log_volume": 0.43, "hydrostatic_bulk_modulus_GPa": 83.1}, "structure": {"cell": {"a": 3.508, "c": 5.889}, "sites": [["Y", "2d", "1/3", "2/3", 0.2257], ["N", "1a", 0, 0, 0]], "relaxed_in": "r²SCAN+rVV10", "starting_structure": "a calculated one from the Alexandria database"}, "ground_state": {"method": "r²SCAN+rVV10", "program": "dft", "energy_above_hull_meV_per_atom": 65, "magnetic_order": "antiferromagnetic"}, "notes_on_the_results": {"notes": ["With 2% less and more volume (steps of 0.02 in ln V), and the shape and atoms relaxed, in the same magnetic order, the pressure changes by +1.73 and −1.59 GPa, which is a bulk modulus of 83.1 GPa. Each 1% of volume changes a by 0.29% and c by 0.42%.", "The integral of the spin density's size, which is 0.46 μB per atom, changes by −0.82% when squeezed and by +0.88% when stretched, so d ln m/d ln V is 0.43.", "The remaining notes are on the crystal's structure and ground state.", "Only some starts reach its moments, and DFT often gives such a metal moments that the real one lacks, so this one's may not be real."]}, "run_times": {"this_property": ["r²SCAN+rVV10 relaxation in a fixed cell, 5 runs (6 atoms, 960 k-points, spin-polarised): from 11 s to 13 s (both of those: 3 steps) on 16 vCPUs, summing to 60 s."]}}